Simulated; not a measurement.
{"formula": "KBr", "space_group": "Fm-3m", "property": "the elastic constants, and the bulk, shear and Young's moduli", "method": {"name": "small strains, starting from the crystal as relaxed in r²SCAN+D3", "program": "our DFT code", "run_in": "r²SCAN+D3", "as_run": ["Our DFT code strained the relaxed crystal, in r²SCAN+D3."], "in_general": "The cell is strained slightly along each independent direction, its atoms are relaxed, and the elastic constants are read from the stresses, in the ground state's own method and magnetic order. The moduli are Hill's means for a dense polycrystal at 0 K. They say how a perfect crystal gives at first, and nothing of when it yields or breaks. Our DFT code, VASP or ABINIT gives the forces and stresses, and our own scripts fit the constants to them. Outside our DFT code they also relax the atoms, and they correct VASP's stress for its cutoff."}, "notes": ["Our DFT code strained the relaxed crystal, in r²SCAN+D3."], "caution": "Some of these results are doubtful; see the notes after them.", "structure": {"cell": {"a": 6.547}, "sites": [["K", "4a", 0, 0, 0], ["Br", "4b", 0.5, 0.5, 0.5]], "relaxed_in": "r²SCAN+D3", "starting_structure": "a measured one from the Crystallography Open Database"}, "values": {"bulk_modulus_in_GPa": 17, "shear_modulus_in_GPa": 9, "Young's_modulus_in_GPa": 23}, "notes_on_the_results": {"notes": ["Elastic constants in GPa (atoms relaxed under strains of about 1%): C₁₁ = 43.6, C₁₂ = 4.2, C₄₄ = 5.2.", "A polycrystal, by Hill's mean: bulk modulus 17.3 GPa, shear modulus 9.2 GPa, Young's modulus 23.3 GPa, Poisson's ratio 0.28. The crystal is so anisotropic that the mean is only a rough guide, since Reuss's and Voigt's bounds put the shear modulus between 7.3 and 11.0 GPa."]}, "run_times": {"this_calculation": ["Our DFT code, r²SCAN+D3 relaxation in a fixed cell for the elastic constants, 2 runs (2 atoms, 7×7×7 k-mesh, 1 step): 3 s each on 4 vCPUs (Intel Xeon)."]}}